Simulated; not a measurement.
{"formula": "Ba2Pa(SH)S4", "space_group": "Cmc2_1", "property": "refractive index and optical absorption", "method": {"name": "r²SCAN+rVV10 by independent particles, moved to HSE06's gap, without excitons, local fields, phonons or spin–orbit coupling", "program": "dft", "known_error": "In our tests on 54 crystals with direct gaps over 1.2 eV, it missed the refractive index measured below the gap by 3% on average, while Abbe numbers were about a quarter too high, and absorption near the edge was often only half the measured."}, "notes": ["If p, d or f levels of Pa form a band edge, spin–orbit coupling mixes them, which can brighten a weak or forbidden transition, though not one that parity forbids. r²SCAN+rVV10 misplaces the f levels of Pa, so the transitions from or to them are unreliable.", "The onsets share the error of HSE06's gap. In our three tests on gaps that end in an empty f level, HSE06 without spin–orbit coupling lay 0 to 1.1 eV above the measured optical gap.", "The remaining notes are on the crystal's structure and ground state.", "Few compounds of Pa have been made, so a missing competing phase is likelier than usual.", "The gap in r²SCAN+rVV10 is typically 20 to 30% too narrow, by our tests.", "With spin–orbit coupling a gap in r²SCAN+rVV10 is usually too narrow, so it needn't be nearer the real one than the gap without."], "caution": "Some of these results are doubtful; see the notes after them.", "values": {"refractive_index_at_long_wavelengths": 2.35, "electronic_permittivity": 5.53, "refractive_index_at_589_nm": 2.53, "refractive_index_at_589_nm_by_polarisation": {"along a": 2.57, "along b": 2.63, "along c": 2.37}, "birefringence_at_long_wavelengths": 0.2, "birefringence_at_589_nm": 0.259, "abbe_number": null, "onset_of_direct_absorption_at_1_per_μm_eV": 2.63, "onset_above_band_gap_eV": 0.24, "onset_of_direct_absorption_at_10_per_μm_eV": 2.99, "direct_absorption_at_589_nm_per_μm": 0, "efficiency_of_an_ideal_solar_cell_0.5_μm_thick_by_direct_absorption_percent": 9.5}, "structure": {"cell": {"a": 4.21, "b": 17.196, "c": 12.63}, "sites": [["Ba", "4a", 0, 0.1176, 0], ["Ba", "4a", 0, 0.1231, 0.3495], ["Pa", "4a", 0, 0.1821, 0.6718], ["H", "4a", 0, 0.47, 0.3217], ["S", "4a", 0, 0.0388, 0.6678], ["S", "4a", 0, 0.3062, 0.033], ["S", "4a", 0, 0.3093, 0.3114], ["S", "4a", 0, 0.335, 0.6734], ["S", "4a", 0, 0.4976, 0.9195]], "relaxed_in": "r²SCAN+rVV10", "starting_structure": "a calculated one from the Alexandria database"}, "ground_state": {"method": "r²SCAN+rVV10", "program": "dft", "energy_above_hull_meV_per_atom": 18, "magnetic_order": "none"}, "notes_on_the_results": {"notes": ["Every transition is moved up by 0.61 eV, which makes the least direct gap 2.49 eV, as in HSE06. The band gap in HSE06 is 2.40 eV, and without phonons nothing is absorbed between the two.", "The transition across r²SCAN+rVV10's least direct gap, at Γ, is weak: its Kane energy 2|p|²/m is 0.01 eV, as a mean over polarisations (0.04 along a, 0.00 along b and 0.00 along c). The first transition at that point whose mean Kane energy is 1 eV or more lies 1.61 eV higher.", "The polarisations' onsets lie close together: their spread, from where one reaches 1 per μm to where all do, is 0.08 eV.", "Up to 9 eV, the mean ε₂, smoothed by 0.1 eV, has peaks of 4.2 at 3.7 eV, 6.2 at 5.5 eV, 5.9 at 6.3 eV and 7.3 at 7.6 eV.", "The mean index rises by 0.2240 from 656 to 486 nm, for an Abbe number of 6.8, which doesn't count, since the crystal absorbs at or near those wavelengths.", "Sunlight (AM1.5G) offers 7.5 mA/cm² above the band gap of 2.40 eV, of which a film 500 nm thick on a mirror, with no reflection at its front, absorbs 4.9 by direct transitions. With only the radiative loss of a perfect absorber with that gap, a film's efficiency would be 9.5%.", "Spin–orbit coupling, which is left out, narrows the least direct gap by 0.05 eV, and may move the onsets by as much.", "The remaining notes are on the crystal's structure and ground state.", "The crystal's relaxation moved far from the starting structure."]}, "run_times": {"this_property": ["HSE06 single point with band energies (18 atoms, 24 k-points, bands at 5 k-points): 2.2 min on 16 vCPUs (AMD EPYC).", "r²SCAN+rVV10 single point with independent-particle optics (18 atoms, 40 k-points, 20-point k-mesh for the optics, 191 bands, k·p interpolation between the k-points): 98 s on 4 vCPUs (AMD EPYC).", "r²SCAN+rVV10 single point with independent-particle optics (18 atoms, 40 k-points, 1 k-point for the optics, 76 empty bands): 56 s on 4 vCPUs (AMD EPYC).", "Together these used 46 vCPU-minutes."]}}